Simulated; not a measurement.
{"formula": "HgIBr", "space_group": "Cmc2_1", "property": "relaxed structure and formation energy", "method": {"name": "r²SCAN+rVV10", "program": "dft", "known_error": "On crystals of molecules or chains in our tests, it missed measured formation enthalpies by 0.07 eV per atom and volumes by 3% on average. Its competing phases and elements may have used any of our builds. Put on one zero, their energies agreed within 0.13 meV per atom in nine of ten, but about one magnetic run in fifty ended in another state."}, "notes": ["A learned potential took the relaxation's first steps, and DFT finished it. No distortion of lower symmetry was looked for, except any that an order of spins or orbitals brings, so the crystal may be unstable against one.", "The values with spin–orbit coupling rest on a further run, with no atom moved. All the others leave it out.", "The hull is built from a list of measured and predicted phases of these elements, in the same method. Most of those were relaxed by a learned potential and then loosely by DFT, which in a few left the potential's cell as it was.", "The cohesive energy is relative to free atoms, and not to free molecules.", "In a crystal of molecules, the gap in r²SCAN+rVV10 was typically 35 to 45% narrower than by G₀W₀ in our tests.", "With spin–orbit coupling a gap in r²SCAN+rVV10 is usually too narrow, so it needn't be nearer the real one than the gap without."], "values": {"formation_energy_eV_per_atom": -0.431, "energy_above_hull_meV_per_atom": 6, "cohesive_energy_eV_per_atom": 1.66, "band_gap_eV": 2.34, "gap_is_direct": false, "least_direct_gap_eV": 2.37, "density_g_per_cm3": 6.32, "volume_Å3_per_atom": 35.66, "magnetic_order": "none", "formation_energy_with_spin_orbit_eV_per_atom": -0.426, "band_gap_with_spin_orbit_eV": 2.1, "least_direct_gap_with_spin_orbit_eV": 2.12, "dimensions_of_bonding": 0, "is_polar": true, "nearest_neighbours_Å": {"Hg–Br": 2.5, "Hg–I": 2.65}, "neighbours": {"Hg": "3 Br (1 at 2.50 and 2 at 3.32 Å) and 3 I (1 at 2.65 and 2 at 3.35 Å)", "I": "3 Hg (1 at 2.65 and 2 at 3.35 Å)", "Br": "3 Hg (1 at 2.50 and 2 at 3.32 Å)"}, "lowest_mixture_of_other_formulas": [{"formula": "HgBr2", "space_group": "Cmc2_1", "share_of_atoms": 0.5, "formation_energy_eV_per_atom": -0.542, "structure_is_from": "the Materials Project"}, {"formula": "HgI2", "space_group": "Cmc2_1", "share_of_atoms": 0.5, "formation_energy_eV_per_atom": -0.332, "structure_is_from": "the Materials Project"}], "energy_above_that_mixture_meV_per_atom": 6}, "measured": ["Measured on HgIBr (alloy, Cmc21): band gap 2.7 eV (approximate absorption edge from UV-vis diffuse reflectance)."], "structure": {"cell": {"a": 4.548, "b": 7.199, "c": 13.067}, "sites": [["Hg", "4a", 0, 0.1577, 0], ["I", "4a", 0, 0.111, 0.3618], ["Br", "4a", 0, 0.4158, 0.128]], "relaxed_in": "r²SCAN+rVV10", "before_relaxation": {"source": "a calculated one from the Materials Project", "space_group": "Cmc2_1", "cell": {"a": 5.036, "b": 7.126, "c": 13.226}, "sites": [["Hg", "4a", 0, 0.1703, 0], ["I", "4a", 0, 0.1055, 0.3673], ["Br", "4a", 0, 0.4318, 0.1244]]}}, "notes_on_the_results": {"notes": ["Through its 3 I and 3 Br, Hg shares edges with 6 Hg.", "The strongest bonds, judged by their lengths, form separate HgIBr groups, and the shortest contact between those is Hg–Br at 3.32 Å.", "The formation energy is relative to solid Hg, solid I₂ and solid Br₂.", "Another structure of this formula, one built by analogy with a form of HgBrCl, in space group P2_12_12_1, lies 3 meV per atom above the crystal, which counts as a tie, and has nearly the same volume.", "No moments survive from a start with parallel spins.", "The band gap is indirect, from a point near k = (0, 0, 0.33) to Γ. At their nearest, the two edges' k-points lie 0.16 Å⁻¹ apart. The least direct gap lies at Γ. Here k is in the reciprocal axes of the conventional cell."]}, "run_times": {"relaxation_and_ground_state": ["r²SCAN+rVV10 single point, 2 runs (6 atoms): 8 s (48 k-points, spin-polarised) and 15 s (32 k-points) on 4 vCPUs (AMD EPYC).", "r²SCAN+rVV10 relaxation, 3 runs (6 atoms): from 8 s (48 k-points, 2 steps) to 42 s (243 k-points, 2 steps) on 4 vCPUs (Intel Xeon), summing to 78 s.", "r²SCAN+rVV10 single point with band energies, 2 runs (6 atoms, 48 k-points): 8 s (bands at 17 k-points) and 15 s (bands at 79 k-points) on 4 vCPUs.", "r²SCAN+rVV10+SOC single point with band energies (6 atoms, 32 k-points, bands at 11 k-points): 46 s on 4 vCPUs (AMD EPYC 7R32).", "r²SCAN+rVV10+SOC single point with band energies (6 atoms, 32 k-points, with a search for the band edges over many further k-points): 10 s on 16 vCPUs (AMD EPYC).", "Together these used 14 vCPU-minutes."]}}